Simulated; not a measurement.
{"formula": "Ca5YSe6", "space_group": "C2/m", "property": "plasma frequency and Fermi velocity", "method": {"name": "r²SCAN+rVV10", "program": "The DFT code and BoltzTraP2 26.3.1", "known_error": "In our tests on 28 metals, its plasma frequencies missed the measured ones by 13% in the median and were mostly too high, most of all in the magnets Fe and FeSn, at 1.7 and 2.6 times the measured."}, "notes": ["BoltzTraP2 interpolated the bands from 595 irreducible k-points. The sums over the Fermi surface are at 300 K, without spin–orbit coupling. The plasma frequency is Drude's, unscreened. All electrons are taken to have one mean free path λ, which isn't calculated. Correlations that make electrons heavier are left out."], "values": {"plasma_frequency_eV": 2.82, "rms_fermi_velocity_1e5_m_per_s": 6.09, "resistivity_times_mean_free_path_1e-16_ohm_m2": 38.3, "lowest_plasma_frequency_eV": 2.73, "highest_plasma_frequency_eV": 2.98, "resistivity_times_mean_free_path_along_best_axis_1e-16_ohm_m2": 34.8, "resistivity_times_mean_free_path_along_worst_axis_1e-16_ohm_m2": 40.5}, "structure": {"cell": {"a": 7.183, "b": 12.437, "c": 7.181, "beta": 109.49}, "sites": [["Ca", "2a", 0, 0, 0], ["Ca", "4g", 0, 0.3321, 0], ["Ca", "4h", 0, 0.1665, 0.5], ["Y", "2d", 0, 0.5, 0.5], ["Se", "4i", 0.2541, 0, 0.7476], ["Se", "8j", 0.2468, 0.3356, 0.7472]], "relaxed_in": "r²SCAN+rVV10", "starting_structure": "a calculated one from the Alexandria database"}, "ground_state": {"method": "r²SCAN+rVV10", "program": "dft", "energy_above_hull_meV_per_atom": 13, "magnetic_order": "none"}, "notes_on_the_results": {"notes": ["The plasma frequency is 2.98 eV at 11° from [101], 2.74 along b and 2.73 at 11° from [10−1], with a root mean square of 2.82. On their own k-mesh, these sums have 0.21 states per eV and atom at the Fermi level.", "The resistivity times λ is 34.8 × 10⁻¹⁶ Ω m² at 14° from [101], 40.2 along b and 40.5 at 14° from [10−1], with a harmonic mean of 38.3.", "The remaining notes are on the crystal's structure and ground state.", "The ground state's Fermi level lies about 0.7 eV above a gap of about 2.2 eV, with 1 electron between them for every 12 atoms."]}, "run_times": {"this_property": ["r²SCAN+rVV10 single point with band energies, 5 runs (12 atoms, 180 k-points): from 17 s (bands at 88 k-points) to 37 s (bands at 320 k-points) on 16 vCPUs (AMD EPYC), summing to 2.5 min.", "BoltzTraP2, band interpolation and Boltzmann transport, 3 runs (12 atoms, 3 bands): from 3 s (88 irreducible k-points) to 4 s (205 irreducible k-points) on 4 vCPUs (AMD EPYC), summing to 10 s.", "Together these used 41 vCPU-minutes."]}}